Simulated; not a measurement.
{"formula": "CuI", "space_group": "F-43m", "property": "sound speeds, the Debye temperature, and rough estimates of the thermal conductivity", "method": {"name": "Christoffel's equation for sound, starting from the crystal as relaxed in r²SCAN+D4", "program": "dft", "run_in": "r²SCAN+D4", "by_quantity": ["Debye temperature, longitudinal speed of sound, transverse speed of sound: r²SCAN+D4, from the elastic constants"], "in_general": "The elastic constants, from strained cells in the ground state's own method, give the speeds and the Debye temperature. Cahill's model gives the conductivity of a glass, and Slack's formula a rough one for the crystal, with no scattering calculated and the anharmonicity guessed from Poisson's ratio. In our test on 51 measured crystals, with r²SCAN's elastic constants, Slack's was typically off by a factor of 2.6, either way. The ground state's own program gives the stresses. Our own scripts fit the elastic constants to them, and apply the published formulas."}, "structure": {"cell": {"a": 5.993}, "sites": [["Cu", "4a", 0, 0, 0], ["I", "4c", 0.25, 0.25, 0.25]], "relaxed_in": "r²SCAN+D4", "starting_structure": "a measured one from the Crystallography Open Database"}, "values": {"longitudinal_sound_speed_of_a_polycrystal_in_km/s": 3.38, "shear_sound_speed_of_a_polycrystal_in_km/s": 1.64, "Debye_mean_of_the_sound_speeds_in_km/s": 1.82, "highest_sound_speed_in_any_direction_in_km/s": 3.61, "lowest_sound_speed_in_any_direction_in_km/s": 1.24, "acoustic_impedance_of_a_polycrystal_in_MRayl": 19.9, "Debye_temperature_from_the_elastic_constants_in_K": 181, "least_lattice_thermal_conductivity_at_300_K_by_Cahill's_model_in_W/(m_K)": 0.4, "lattice_thermal_conductivity_at_300_K_by_Slack's_formula_in_W/(m_K)": 2.4}, "notes_on_the_results": {"notes": ["Sound, from the elastic constants by the DFT code's r²SCAN+D4: in a polycrystal 3.38 km/s lengthwise and 1.64 in shear, from a bulk modulus of 46.1 GPa, a shear modulus of 15.8 GPa and a density of 5.88 g/cm³. Its acoustic impedance is 19.9 MRayl.", "The three waves' speeds in km/s are 3.15, 1.98 and 1.98 along a. Over all directions they range from 1.24 to 3.61.", "Debye temperature: 181 K, from a mean speed of 1.82 km/s, which is over the single crystal's directions and weights the slowest waves most.", "Cahill's model gives 0.40 W/(m K) at 300 K for the conductivity that its lattice would have as a glass, which is roughly the least that it could have.", "Slack's formula gives 2.4 W/(m K) at 300 K, for 2 atoms in the primitive cell and a Grüneisen parameter of 2.10, which is only guessed from Poisson's ratio, 0.35. No scattering of phonons was calculated.", "A scan of these strained cells with the program dftd4 found no sharp step in D4."]}, "run_times": {"this_calculation": ["r²SCAN+D4 relaxation in a fixed cell for the elastic constants, 3 runs (2 atoms, 7×7×7 k-mesh): from 2 s (1 step) to 12 s (3 steps) on 4 vCPUs, summing to 25 s.", "dftd4, D4 dispersion coefficients under strain (2 atoms): 2 s on 4 vCPUs (AMD EPYC).", "Together these used 1.8 vCPU-minutes."]}}